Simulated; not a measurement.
{"formula": "InVF3", "space_group": "C2/m", "property": "orbital make-up of the electronic states", "method": {"name": "r²SCAN+U+rVV10 (U = 1 eV on V), with Löwdin's projections of the states", "program": "our DFT code", "known_error": "In our tests on eleven compounds of Cr to Ni, VASP's U, which acts on other orbitals than our DFT code's, gave the d states 1 to 9 points more of the valence edge, in one made the lowest empty state another band's, and moved the d states' centre up by up to 0.4 eV and the anion's p down by up to 0.6 in the five where those were compared, while another choice of orbitals often changes a share by 10 to 60% of itself."}, "notes": ["Our DFT code projects the states on free atoms' orbitals, made orthogonal by Löwdin's method, and our own script averages over energy, so counts and shares are approximate.", "A shell's centre is the mean energy of the middle 80% of its filled states, over all its element's atoms, and its marks are the means around their 10% and 90% points. Its count includes its share of the bonds, so a formally empty shell has one too.", "What a shell has below the lowest energy that is counted, as in the 2s bands of N, O and F, is left out, so its count can be short.", "Energies are from the valence-band top, and states are counted down to −12 eV, or −17 for In 5s. A shell may have gaps between its marks, so its centre is a mean and needn't be a level. Weight in a distant band can pull a mark far out, and the centre too.", "The U lowers the filled states of the shell that it acts on and raises the empty ones, so these figures depend on its size.", "The shares of the highest filled and the lowest empty state are means over any states that are degenerate with them. Those within 0.3 eV can differ, since a flatter band nearby can outweigh that state.", "The rest of the states lies in shells that aren't named, such as most elements' outer s, or in no orbital, as between the atoms. Most metals' empty p shells aren't projected on, so their neighbours' counts and shares take in part of that weight.", "These states are calculated without spin–orbit coupling, which would split In 5p.", "The remaining notes are on the crystal's structure and ground state.", "In our tests on five chlorides and bromides, the gap in r²SCAN with a U was up to 1.5 eV too narrow. We have tested no fluoride, whose gap may be several eV too narrow.", "r²SCAN+U+rVV10 can choose the wrong magnetic order, or give one to a crystal that really has none."], "caution": "The crystal's structure or ground state is in some doubt; see the notes after the results.", "values": {"filled_shells": {"In 5s": {"electrons_per_atom": 1.6, "centre_eV": -3.55, "lower_mark_eV": -7.7, "upper_mark_eV": -1.8}, "In 5p": {"electrons_per_atom": 0.7, "centre_eV": -4.61, "lower_mark_eV": -7.5, "upper_mark_eV": -1.8}, "V 3d": {"electrons_per_atom": 3.4, "centre_eV": -1.14, "lower_mark_eV": -7.0, "upper_mark_eV": -0.2}, "F 2p": {"electrons_per_atom": 5.6, "centre_eV": -6.48, "lower_mark_eV": -7.8, "upper_mark_eV": -5.0}}, "shares_within_0.3_eV_of_the_valence_band_top_percent": {"V 3d": 89, "F 2p": 9, "In 5p": 1}, "shares_within_0.3_eV_of_the_conduction_band_bottom_percent": {"In 5p": 81, "F 2p": 7, "In 5s": 4, "V 3d": 2, "the rest": 6}, "shares_of_the_highest_filled_state_percent": {"V 3d": 87, "F 2p": 11, "In 5p": 1, "the rest": 1}, "shares_of_the_lowest_empty_state_percent": {"In 5p": 82, "F 2p": 5, "V 3d": 4, "In 5s": 2, "the rest": 7}}, "structure": {"cell": {"a": 9.675, "b": 4.147, "c": 8.734, "beta": 108.85}, "sites": [["In", "4i", 0.1464, 0, 0.3537], ["V", "4i", 0.3696, 0, 0.0603], ["F", "4i", 0.1411, 0, 0.9527], ["F", "4i", 0.3408, 0, 0.2776], ["F", "4i", 0.4044, 0, 0.8349]], "relaxed_in": "r²SCAN+U+rVV10 (U = 1 eV on V)", "starting_structure": "a calculated one from the Alexandria database"}, "ground_state": {"method": "r²SCAN+U+rVV10", "program": "our DFT code", "energy_above_hull_meV_per_atom": 100, "magnetic_order": "antiferromagnetic"}, "notes_on_the_results": {"notes": ["The remaining notes are on the crystal's structure and ground state.", "The crystal's relaxation moved far from the starting structure.", "Another structure of this formula, one from Alexandria in space group Pm-3m, lies 40 meV per atom below the crystal."]}, "run_times": {"this_property": ["Our DFT code, r²SCAN+U+rVV10 single point with density of states (10 atoms, 147 k-points, 1,575-point k-mesh for the density of states, spin-polarised): 75 s on 16 vCPUs (AMD EPYC)."]}}